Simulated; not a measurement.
{"formula": "Na2BaSiS4", "space_group": "I-42m", "property": "band gap", "method": {"name": "HSE06, without phonons or spin–orbit coupling, but for the values that name the coupling", "program": "dft", "known_error": "In our tests on 150 semiconductors to which it gave 1 to 4 eV, HSE06 missed the measured gap by 0.3 eV on average, and was up to about 1 eV too narrow in ionic ones."}, "notes": ["Coordinates of k are in the reciprocal axes of the conventional cell."], "values": {"band_gap_eV": 3.98, "gap_type": "direct", "valence_top_at": "zone-boundary point k = (0, 0, 1)", "conduction_bottom_at": "zone-boundary point k = (0, 0, 1)", "least_direct_gap_eV": 3.98, "band_gap_with_spin_orbit_eV": 3.98}, "structure": {"cell": {"a": 7.031, "c": 7.829}, "sites": [["Na", "4d", 0, 0.5, 0.25], ["Ba", "2a", 0, 0, 0], ["Si", "2b", 0, 0, 0.5], ["S", "8i", 0.1787, 0.1787, 0.3486]], "relaxed_in": "r²SCAN+rVV10", "starting_structure": "a calculated one, made by putting other elements into a structure from the Materials Project or the Crystallography Open Database and relaxing it with the learned potential PET-OMat"}, "ground_state": {"method": "r²SCAN+rVV10", "program": "dft", "energy_above_hull_meV_per_atom": 14, "band_gap_eV": 3.3, "magnetic_order": "none"}, "notes_on_the_results": {"notes": ["Spin–orbit coupling doesn't change the gap in r²SCAN on this structure, and so is taken not to change HSE06's."]}, "run_times": {"this_property": ["HSE06 single point with band energies (8 atoms, 3×3×3 k-mesh, bands at 5 k-points): 7 s on 16 vCPUs (AMD EPYC).", "r²SCAN single point, 2 runs (8 atoms): 8 s (75 k-points) and 9 s (192 k-points) on 4 vCPUs (Intel Xeon).", "r²SCAN single point with band energies, 3 runs (8 atoms, 75 k-points): from 11 s (bands at 15 k-points) to 20 s (bands at 59 k-points) on 4 vCPUs (Intel Xeon), summing to 43 s.", "r²SCAN+SOC single point with band energies (8 atoms, 75 k-points, with a search for the band edges over many further k-points): 25 s on 16 vCPUs (Intel Xeon).", "Together these used 13 vCPU-minutes.", "Of these, the runs added for a study of the band edges with spin–orbit coupling (methods run: r²SCAN, r²SCAN+SOC) used 11 vCPU-minutes.", "A calculation may also rest on runs that weren't added for it."]}}